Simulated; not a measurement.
{"material": "Im-3m Cr(110) on Imma MgB₇(010)", "family": "metals on semiconductors and insulators", "design": {"substrate": "MgB7", "film": "Cr", "fit": 1}, "method": "One abrupt interface between two stoichiometric slabs in vacuum, at 0 K, with the film strained to the substrate. Indices are on the axes of each space group's standard setting. Each crystal was relaxed beforehand in r²SCAN+rVV10 in VASP. The learned potential PET-MAD ranked its faces and endings, and with D3 chose the arrangement, and but for magnetic metals and some other magnets set the film's thinning and inner displacements and each slab's far face, which DFT holds as they are. r²SCAN+rVV10 in our DFT code (PAW, 480 eV, dipole correction) relaxed up to 6 Å on each side of the interface, and the same atoms of each slab alone, for up to three pairs of endings. The values are those of the pair with the highest work of separation less the cost of its two cuts, which is the potential's less what the bare slabs gain in DFT. Band edges are those of the unstrained bulk crystals in HSE06, plus any spin–orbit shift from r²SCAN in VASP, lined up by the atoms' potentials in each slab's middle, and followed to the interface along any field there.", "check_against_measurements": {"summary": "The barriers were compared with published measurements on 249 pairs, whatever face was measured and with a pair's two barriers related by its measured gap, and were 0.45 eV off for electrons and 0.53 for holes (root mean square), with the largest misses on wide gaps. Their differences between two substrates under one metal beat predicting none, though for electrons only narrowly without the gaps of over 5 eV, but those between two metals on one substrate didn't: they were 0.44 eV off against 0.38, though 70% of those measured at 0.2 eV or more had the right sign. The works were compared with those of 62 pairs, mostly from liquid drops on ceramics or glass and then raised by 28% (the median by which the solid metals' calculated surface energies exceed their liquids' measured surface tensions), and were 0.76 J/m² too high on average, most of all on nitrides, SiC and diamond, and their differences were worse than predicting none (1.04 against 0.54 J/m²). The dipole is unchecked. Where two metals' barriers were calculated to differ by 0.65 eV or more, the measured difference was typically a third of that, so a ranking of metals is the calculation's, and may not hold in real contacts. The 25 electron barriers that were calculated at 0.6 eV or less, with 1.5 eV or more for holes, were 0.5 eV too low on average. About a fifth of the library was added after this comparison: most of its magnets, ordered alloys and semimetals, every crystal of over 24 atoms, and those with Pr, Nd or a noble gas. Eleven electron barriers with those metals, seven of them Cr's, were then 0.77 eV off, or 0.43 without Cr on BN, which was 2.2 eV too low. Three more were stopped unfinished.", "properties": {"electron barrier": {"bar": "missed, with an error in a change of substrate of 0.63 eV, against a bar of 0.40 and 1.31 for predicting no change", "least_change_taken_as_resolved": "0.65 eV"}, "hole barrier": {"bar": "missed, with an error in a change of substrate of 0.80 eV, against a bar of 0.40 and 1.71 for predicting no change", "least_change_taken_as_resolved": "0.8 eV"}}, "failed": {"a barrier's change between two metals on one substrate": "an error of 0.44 eV, against a bar of 0.40 and 0.38 for predicting no change", "work of separation": "an error in a change of 1.04 J/m², against a bar of 0.45 and 0.54 for predicting no change"}}, "known_limit": "Against measurements of liquid metals on crystals with a gap, this method's works of separation did worse than predicting no change. They are those of ideal, clean faces, and can be many times the measured ones, above all on diamond, SiC and nitrides. Our DFT code often warns that a k-mesh, which is shifted off Γ, lacks the crystal's symmetry. For 107 bulk crystals with that warning, the HSE06 gaps were within 0.1 eV of VASP's. Its effect on the slabs is untested.", "warnings": ["r²SCAN makes chromium's moments several times too large, and its real order is a spin-density wave, so these values needn't be real chromium's.", "Only those faces of MgB₇ that have small cells were tried, so it may have one of lower energy.", "Chromium's calculated lattice constant is 2.3% over the measured one, so the strains aren't real chromium's.", "Nothing tests how far the two crystals would react in time, or whether this interface could be grown. Other faces, endings or oxygen contents can give very different values."], "caution": "Some of these results are doubtful; see the notes after them.", "substrate": {"formula": "MgB7", "space_group": "Imma", "lattice_lengths_A": [5.954, 10.416, 8.092], "face": "(010)", "cells_in_the_ending": 1, "outer_planes_before_relaxing": "Mg₂, B₄ at 1.0 Å, B₁₀ at 1.8 Å (the cut goes through a plane of Mg₄, and leaves it partly filled, with Mg₂)", "on_the_relaxed_bare_face": "each element's outermost atom lies at a depth of 0.0 Å for Mg and 1.5 Å for B", "hse06_gap_eV": 2.15, "r2scan_rvv10_gap_without_spin_orbit_coupling_eV": 1.67, "spin_orbit_coupling_included": false, "bare_ionisation_energy_eV": 4.61, "bare_electron_affinity_eV": 2.46}, "film": {"formula": "Cr", "space_group": "Im-3m", "lattice_lengths_A": [2.951, 2.951, 2.951], "face": "(110)", "cells_in_the_ending": 1, "outer_planes_before_relaxing": "Cr₂, Cr₂ at 2.1 Å", "space_group_note": "The group is that without the spins. The cell was relaxed in a magnetic order of lower symmetry.", "note": "The lattice lengths are the unstrained crystal's, and the bare levels the strained film's.", "bare_work_function_eV": 4.93}, "fit": "4 cells of Cr(110) on 1 of MgB₇(010), with [001] along [100], in 48.2 Å² and 176 atoms; the film is strained by +0.9% and −3.0% in the plane and +1.2% along its normal", "values": {"electron_barrier_eV": 1.12, "hole_barrier_eV": 1.03, "work_of_separation_J_per_m2": 2.66, "shortest_distance_across_A": 2.42, "interface_dipole_eV": 1.36}, "standard_errors": {}, "definitions": {"electron_barrier_eV": "The substrate's conduction edge less the Fermi level.", "hole_barrier_eV": "The Fermi level less the substrate's valence edge.", "work_of_separation_J_per_m2": "The energy to part the interface into two relaxed slabs, with the film still strained.", "shortest_distance_across_A": "The shortest distance between an atom of the substrate and one of the film.", "interface_dipole_eV": "How far joining raises the film's levels against the substrate's, from where a common vacuum level puts them."}, "search": ["the learned potential PET-MAD, with D3's dispersion, relaxed 32 placings, and has a work of separation of 2.65 J/m² for this one", "MgB₇ ends, before relaxing and in one cell of its face, in Mg₂, B₄ at 1.0 Å, B₁₀ at 1.8 Å (the cut goes through a plane of Mg₄, and leaves it partly filled, with Mg₂)", "Cr ends, before relaxing and in one cell of its face, in Cr₂, Cr₂ at 2.1 Å", "the potential has no spin, and was given V in place of Cr", "in the search, magnetic Cr kept its bulk's structure throughout"], "other_endings": [], "bonding": "shortest distance across 2.42 Å (Cr–Mg, the film's atom first); contacts within 1.17 times their covalent radii and 0.7 Å of both atoms' shortest: Cr–Mg 14.5 per nm² at 2.42–2.82 Å, Cr–B 2.1 per nm² at 2.43 Å", "magnetism": ["bulk Cr is antiferromagnetic, with 2.7 µB on Cr, which came lowest from 3 collinear starts in VASP's r²SCAN before it was relaxed, by 293 meV for each magnetic atom; longer and non-collinear orders weren't tried, and the real crystal's may differ", "in our DFT code's spheres, which differ from VASP's, its magnetic atoms nearest the interface have 2.6 to 2.8 µB on Cr, against 2.9 µB on Cr at the bare face; inside the slab they have 2.4 µB on Cr", "Cr's cells are counted as magnetic ones, and its slab's moments needn't cancel", "with spins started as in the bulk, the joined cell has −2.1 µB, and its parts 0.0"], "moments_of_the_structures_atoms_bohr_magnetons": [0.03, -0.01, -0.23, -0.23, -0.0, -0.14, 0.0, 0.01, -0.01, -0.0, -0.0, -0.0, -0.01, -0.01, -0.01, -0.01, -0.01, -0.01, -0.01, -0.01, -0.02, -0.01, -0.02, -0.01, -0.01, -0.02, -0.0, 0.0, -0.0, -0.0, -0.0, -0.0, -0.0, -0.0, -0.01, -0.01, -0.01, -0.0, 0.0, -0.0, 0.0, -0.0, -0.0, -0.0, -0.0, -0.0, -0.0, -0.0, -0.0, -0.0, -0.0, -0.0, -0.0, -0.0, -0.0, -0.0, -0.0, -0.0, -0.0, -0.0, -0.0, -0.0, -0.0, -0.0, -0.0, -0.0, -0.0, -0.0, -0.0, -0.0, -0.0, 0.0, -0.0, -0.0, -0.0, -0.0, 0.0, 0.0, 0.0, 0.0, -0.0, 0.0, -0.0, 0.0, -0.0, 0.0, -0.0, 0.0, -0.0, -0.0, -0.0, -0.0, 0.0, 0.0, 0.0, 0.0, 0.0, -0.0, 0.0, -0.0, -0.0, -0.0, 0.0, -0.0, 0.0, -0.0, -0.0, -0.0, 0.0, -0.0, 0.0, 0.0, 0.01, -0.0, 0.01, -0.0, 0.0, 0.01, 0.01, -0.0, 0.0, -0.0, -0.01, -0.03, -0.02, -0.01, -0.0, -0.01, 2.91, -2.92, 2.47, -2.47, 2.43, -2.43, 2.43, -2.39, 2.28, -2.41, 2.74, -2.58, 2.92, -2.92, 2.47, -2.47, 2.44, -2.43, 2.41, -2.41, 2.39, -2.4, 2.77, -2.84, 2.91, -2.92, 2.47, -2.47, 2.43, -2.43, 2.42, -2.42, 2.4, -2.53, 2.76, -2.7, 2.92, -2.92, 2.47, -2.47, 2.43, -2.43, 2.42, -2.44, 2.43, -2.44, 2.81, -2.64], "structure": {"cell_A": [[5.954, 0.0, 0.0], [0.0, 8.092, 0.0], [0.0, 0.0, 46.08]], "symbols": "Mg Mg B B B B B B B B B B B B B B B B B B B B B B B B B B B B Mg Mg Mg Mg B B B B B B B B B B B B B B B B B B B B B B B B B B B B Mg Mg Mg Mg B B B B B B B B B B B B B B B B B B B B B B B B B B B B Mg Mg Mg Mg B B B B B B B B B B B B B B B B B B B B B B B B B B B B Mg Mg Cr Cr Cr Cr Cr Cr Cr Cr Cr Cr Cr Cr Cr Cr Cr Cr Cr Cr Cr Cr Cr Cr Cr Cr Cr Cr Cr Cr Cr Cr Cr Cr Cr Cr Cr Cr Cr Cr Cr Cr Cr Cr Cr Cr Cr Cr Cr Cr", "substrate_atoms": 128, "positions_from_the_learned_potential_A": [[4.5, 1.99, 6.73], [5.93, 5.22, 7.21], [3.0, 4.26, 7.72], [5.94, 7.85, 7.65], [2.96, 0.98, 8.11], [0.03, 3.06, 7.96], [2.97, 2.67, 8.41], [0.03, 1.39, 8.41], [4.45, 3.7, 8.53], [1.46, 0.35, 8.5], [1.52, 3.7, 8.5], [4.5, 0.35, 8.5], [3.91, 5.39, 8.71], [0.95, 6.78, 8.72], [2.05, 5.39, 8.7], [5.01, 6.77, 8.73], [2.05, 2.72, 10.0], [5.03, 1.33, 10.0], [3.91, 2.72, 10.02], [0.93, 1.33, 9.99], [1.52, 4.41, 10.17], [4.48, 7.73, 10.17], [4.45, 4.41, 10.18], [1.47, 7.73, 10.17], [2.98, 5.47, 10.22], [0.0, 6.68, 10.23], [2.98, 7.17, 10.86], [0.0, 4.97, 10.85], [2.98, 3.84, 11.07], [0.0, 0.2, 11.07], [1.49, 6.07, 11.94], [4.47, 6.07, 11.94], [2.98, 1.1, 11.94], [0.0, 2.95, 11.94], [0.0, 0.2, 12.81], [2.98, 3.85, 12.81], [0.0, 4.98, 13.06], [2.98, 7.16, 13.06], [0.0, 6.67, 13.68], [2.98, 5.47, 13.68], [1.47, 7.73, 13.72], [4.45, 4.41, 13.72], [4.48, 7.73, 13.72], [1.51, 4.41, 13.72], [0.93, 1.32, 13.87], [3.9, 2.72, 13.87], [5.03, 1.32, 13.87], [2.05, 2.72, 13.87], [5.03, 6.77, 15.21], [2.05, 5.37, 15.21], [0.93, 6.77, 15.21], [3.9, 5.37, 15.21], [4.48, 0.36, 15.35], [1.51, 3.68, 15.35], [1.47, 0.36, 15.35], [4.45, 3.68, 15.35], [0.0, 1.43, 15.4], [2.98, 2.62, 15.4], [0.0, 3.11, 16.02], [2.98, 0.93, 16.02], [0.0, 7.89, 16.27], [2.98, 4.24, 16.27], [4.47, 2.02, 17.14], [1.49, 2.02, 17.14], [0.0, 5.14, 17.14], [2.98, 7.0, 17.14], [2.98, 4.24, 18.01], [0.0, 7.89, 18.01], [2.98, 0.93, 18.27], [0.0, 3.11, 18.27], [2.98, 2.62, 18.89], [0.0, 1.43, 18.89], [4.45, 3.68, 18.93], [1.47, 0.36, 18.93], [1.51, 3.68, 18.93], [4.48, 0.36, 18.93], [3.9, 5.37, 19.08], [0.93, 6.77, 19.08], [2.05, 5.37, 19.08], [5.03, 6.77, 19.08], [2.05, 2.72, 20.41], [5.03, 1.32, 20.41], [3.9, 2.72, 20.41], [0.93, 1.32, 20.41], [1.51, 4.41, 20.56], [4.48, 7.73, 20.56], [4.45, 4.41, 20.56], [1.47, 7.73, 20.56], [2.98, 5.47, 20.61], [0.0, 6.67, 20.61], [2.98, 7.16, 21.22], [0.0, 4.98, 21.22], [2.98, 3.85, 21.48], [0.0, 0.2, 21.48], [1.49, 6.07, 22.35], [4.47, 6.07, 22.35], [2.98, 1.1, 22.35], [0.0, 2.95, 22.35], [5.95, 0.22, 23.2], [2.98, 3.84, 23.22], [5.95, 4.97, 23.44], [2.98, 7.17, 23.44], [5.95, 6.67, 24.05], [2.98, 5.46, 24.05], [1.45, 7.74, 24.1], [4.45, 4.41, 24.13], [4.5, 7.74, 24.11], [1.5, 4.4, 24.12], [0.92, 1.34, 24.3], [3.92, 2.73, 24.3], [5.02, 1.34, 24.28], [2.05, 2.73, 24.32], [5.05, 6.74, 25.57], [2.01, 5.35, 25.53], [0.9, 6.74, 25.56], [3.94, 5.35, 25.54], [4.53, 0.35, 25.76], [1.49, 3.75, 25.79], [1.44, 0.34, 25.69], [4.44, 3.73, 25.84], [5.86, 1.41, 25.83], [3.06, 2.69, 25.84], [5.86, 3.2, 26.59], [3.12, 1.02, 26.41], [0.02, 7.87, 26.73], [2.96, 4.3, 26.74], [1.48, 1.98, 27.01], [2.97, 7.03, 26.55], [4.45, 1.82, 39.35], [5.94, 3.84, 39.35], [4.45, 3.84, 37.23], [5.94, 1.82, 37.23], [4.45, 1.82, 35.12], [5.94, 3.84, 35.12], [4.45, 3.84, 33.01], [5.94, 1.82, 33.01], [4.45, 1.82, 30.9], [5.94, 3.84, 30.9], [4.45, 3.84, 28.79], [5.94, 1.82, 28.79], [4.45, 5.86, 39.35], [5.94, 7.88, 39.35], [4.45, 7.88, 37.23], [5.94, 5.86, 37.23], [4.45, 5.86, 35.12], [5.94, 7.88, 35.12], [4.45, 7.88, 33.01], [5.94, 5.86, 33.01], [4.45, 5.86, 30.9], [5.94, 7.88, 30.9], [4.45, 7.88, 28.79], [5.94, 5.86, 28.79], [1.48, 1.82, 39.35], [2.96, 3.84, 39.35], [1.48, 3.84, 37.23], [2.96, 1.82, 37.23], [1.48, 1.82, 35.12], [2.96, 3.84, 35.12], [1.48, 3.84, 33.01], [2.96, 1.82, 33.01], [1.48, 1.82, 30.9], [2.96, 3.84, 30.9], [1.48, 3.84, 28.79], [2.96, 1.82, 28.79], [1.48, 5.86, 39.35], [2.96, 7.88, 39.35], [1.48, 7.88, 37.23], [2.96, 5.86, 37.23], [1.48, 5.86, 35.12], [2.96, 7.88, 35.12], [1.48, 7.88, 33.01], [2.96, 5.86, 33.01], [1.48, 5.86, 30.9], [2.96, 7.88, 30.9], [1.48, 7.88, 28.79], [2.96, 5.86, 28.79]], "relaxed_positions_A": [[4.5, 1.99, 6.73], [5.93, 5.22, 7.21], [3.0, 4.26, 7.72], [5.94, 7.85, 7.65], [2.96, 0.98, 8.11], [0.03, 3.06, 7.96], [2.97, 2.67, 8.41], [0.03, 1.39, 8.41], [4.45, 3.7, 8.53], [1.46, 0.35, 8.5], [1.52, 3.7, 8.5], [4.5, 0.35, 8.5], [3.91, 5.39, 8.71], [0.95, 6.78, 8.72], [2.05, 5.39, 8.7], [5.01, 6.77, 8.73], [2.05, 2.72, 10.0], [5.03, 1.33, 10.0], [3.91, 2.72, 10.02], [0.93, 1.33, 9.99], [1.52, 4.41, 10.17], [4.48, 7.73, 10.17], [4.45, 4.41, 10.18], [1.47, 7.73, 10.17], [2.98, 5.47, 10.22], [0.0, 6.68, 10.23], [2.98, 7.17, 10.86], [0.0, 4.97, 10.85], [2.98, 3.84, 11.07], [0.0, 0.2, 11.07], [1.49, 6.07, 11.94], [4.47, 6.07, 11.94], [2.98, 1.1, 11.94], [0.0, 2.95, 11.94], [0.0, 0.2, 12.81], [2.98, 3.85, 12.81], [0.0, 4.98, 13.06], [2.98, 7.16, 13.06], [0.0, 6.67, 13.68], [2.98, 5.47, 13.68], [1.47, 7.73, 13.72], [4.45, 4.41, 13.72], [4.48, 7.73, 13.72], [1.51, 4.41, 13.72], [0.93, 1.32, 13.87], [3.9, 2.72, 13.87], [5.03, 1.32, 13.87], [2.05, 2.72, 13.87], [5.03, 6.77, 15.21], [2.05, 5.37, 15.21], [0.93, 6.77, 15.21], [3.9, 5.37, 15.21], [4.48, 0.36, 15.35], [1.51, 3.68, 15.35], [1.47, 0.36, 15.35], [4.45, 3.68, 15.35], [0.0, 1.43, 15.4], [2.98, 2.62, 15.4], [0.0, 3.11, 16.02], [2.98, 0.93, 16.02], [0.0, 7.89, 16.27], [2.98, 4.24, 16.27], [4.47, 2.02, 17.14], [1.49, 2.02, 17.14], [0.0, 5.14, 17.14], [2.98, 7.0, 17.14], [2.98, 4.24, 18.01], [0.0, 7.89, 18.01], [2.98, 0.93, 18.27], [0.0, 3.11, 18.27], [2.98, 2.62, 18.89], [0.0, 1.43, 18.89], [4.45, 3.68, 18.93], [1.47, 0.36, 18.93], [1.51, 3.68, 18.93], [4.48, 0.36, 18.93], [3.9, 5.37, 19.08], [0.93, 6.77, 19.08], [2.05, 5.37, 19.08], [5.03, 6.77, 19.08], [2.05, 2.72, 20.41], [5.03, 1.32, 20.41], [3.9, 2.72, 20.41], [0.93, 1.32, 20.41], [1.51, 4.41, 20.56], [4.48, 7.73, 20.56], [4.45, 4.41, 20.56], [1.47, 7.73, 20.56], [2.98, 5.47, 20.61], [0.0, 6.67, 20.61], [2.98, 7.16, 21.22], [0.0, 4.98, 21.22], [2.98, 3.85, 21.48], [0.0, 0.2, 21.48], [1.49, 6.07, 22.35], [4.47, 6.07, 22.35], [2.98, 1.1, 22.35], [0.0, 2.95, 22.35], [5.96, 0.23, 23.22], [2.98, 3.84, 23.23], [5.96, 4.98, 23.47], [2.98, 7.17, 23.47], [5.96, 6.69, 24.08], [2.98, 5.46, 24.07], [1.47, 7.75, 24.12], [4.46, 4.41, 24.15], [4.5, 7.75, 24.13], [1.5, 4.4, 24.14], [0.93, 1.35, 24.31], [3.92, 2.74, 24.33], [5.04, 1.35, 24.31], [2.05, 2.74, 24.33], [5.04, 6.76, 25.59], [2.02, 5.36, 25.56], [0.92, 6.76, 25.59], [3.93, 5.37, 25.56], [4.54, 0.37, 25.78], [1.49, 3.73, 25.82], [1.46, 0.36, 25.74], [4.44, 3.73, 25.87], [5.91, 1.43, 25.88], [3.03, 2.69, 25.86], [5.89, 3.14, 26.54], [3.09, 1.02, 26.35], [0.02, 7.87, 26.73], [2.96, 4.34, 26.72], [1.52, 1.96, 27.25], [2.96, 6.99, 26.79], [4.4, 1.77, 39.48], [5.89, 3.79, 39.48], [4.4, 3.79, 37.37], [5.89, 1.77, 37.37], [4.4, 1.77, 35.26], [5.89, 3.79, 35.26], [4.4, 3.8, 33.16], [5.89, 1.77, 33.16], [4.41, 1.78, 31.09], [5.88, 3.81, 31.01], [4.36, 3.79, 28.63], [5.81, 1.78, 29.02], [4.4, 5.81, 39.48], [5.89, 7.83, 39.48], [4.4, 7.83, 37.37], [5.89, 5.81, 37.37], [4.4, 5.81, 35.26], [5.89, 7.83, 35.26], [4.4, 7.83, 33.16], [5.89, 5.81, 33.15], [4.41, 5.8, 31.02], [5.89, 7.83, 31.05], [4.38, 7.86, 28.95], [5.88, 5.88, 28.81], [1.43, 1.77, 39.48], [2.91, 3.79, 39.48], [1.43, 3.79, 37.37], [2.91, 1.77, 37.37], [1.43, 1.77, 35.26], [2.91, 3.79, 35.26], [1.42, 3.8, 33.15], [2.91, 1.77, 33.17], [1.41, 1.78, 31.08], [2.91, 3.8, 31.08], [1.4, 3.85, 28.93], [2.99, 1.76, 29.17], [1.43, 5.81, 39.48], [2.91, 7.83, 39.48], [1.43, 7.83, 37.37], [2.91, 5.81, 37.37], [1.43, 5.81, 35.26], [2.91, 7.83, 35.26], [1.43, 7.84, 33.16], [2.91, 5.81, 33.16], [1.42, 5.81, 31.05], [2.91, 7.81, 31.09], [1.41, 7.86, 28.98], [2.9, 5.75, 29.02]], "largest_force_eV_per_A": 0.045}, "notes_on_the_results": {"warnings": ["Alone, the slab of MgB₇ has states deep in its gap, as a face that isn't fully reconstructed does. Its bare levels, the dipole and the work may therefore be far from a real surface's, and so may the line-up where the crystals hardly bond.", "Alone, the slab of MgB₇ has rearranged, moving an atom of Mg by 1.7 Å. Its bare levels are that slab's, and the work is measured against it."]}, "run_times": ["structure search with the learned potential PET-MAD and D3 (176 atoms): 325 s on 16 vCPUs (AMD EPYC).", "r²SCAN+rVV10 potentials and edges of a bulk crystal in our DFT code (32 atoms): 11 s on 16 vCPUs (Intel Xeon).", "HSE06 band edges of a bulk crystal in our DFT code (32 atoms): 22 s on 16 vCPUs (Intel Xeon).", "r²SCAN+rVV10 relaxation of a slab in our DFT code, 4 runs (48 to 176 atoms): 26 to 3,840 s each on 16 vCPUs (AMD EPYC, Intel Xeon).", "r²SCAN+rVV10 single point of a slab in our DFT code (176 atoms): 562 s on 60 vCPUs (Intel Xeon).", "r²SCAN+rVV10 single point of a slab in our DFT code, 2 runs (48 to 128 atoms): 16 to 67 s each on 16 vCPUs (AMD EPYC, Intel Xeon)."]}